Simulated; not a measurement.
{"formula": "Li4WO5", "space_group": "P-1", "property": "point defect", "of": {"defect": "O vacancy", "site": ["O", "2i", 0.2779, 0.0107, 0.249]}, "method": {"name": "HSE06 supercell at one k-point, with the atoms held where r²SCAN left them after a search in PBEsol, and corrected for its size", "program": "VASP 6.6.1, with our DFT code for the band gap and the permittivities, and pydefect 0.10.1 for the correction", "known_error": "Seven anion vacancies' levels were 0.5 eV from measured ones on average."}, "notes": ["Charges from +2 to 0 were calculated, in a supercell of 100 atoms whose images lie 10.1 Å apart. There, at one mean-value k-point, away from Γ, VASP relaxed eight defect structures with PBEsol, and then, with r²SCAN, the best at each charge that the defect held. A relaxation stops, often at its first step in the second functional, once it is predicted to gain under 4 meV more in the first or 8 meV in the second, and that gain is counted. One that runs out of steps may have up to 50 meV left. The size correction (after Kumagai and Oba) uses a static permittivity of 15 to 23 by axis. Of three sites it is on the one that is lowest at a charge of +2, by 0.39 and 0.46 eV in PBEsol. Its other charges were started only there, and on another site its levels may differ. Of the five sites that O has, only three were calculated.", "In such a compound of W, HSE06's gap may be too wide as well as too narrow, and the levels' depths err with it.", "The remaining notes are on the crystal's structure and ground state.", "In a wide-gap oxide of Ti, V, Nb, Ta, Mo or W, the gap in r²SCAN is typically 0 to 15% below the measured edge of absorption, by our tests."], "caution": "Some of these results are doubtful; see the notes after them.", "structure": {"cell": {"a": 5.059, "b": 5.094, "c": 7.703, "alpha": 108.5, "beta": 101.8, "gamma": 101.29}, "sites": [["Li", "1a", 0, 0, 0], ["Li", "1f", 0.5, 0, 0.5], ["Li", "2i", 0.0703, 0.1929, 0.6977], ["Li", "2i", 0.1945, 0.3846, 0.3893], ["Li", "2i", 0.2788, 0.5965, 0.0982], ["W", "2i", 0.3917, 0.7795, 0.7821], ["O", "2i", 0.0737, 0.6094, 0.8451], ["O", "2i", 0.1663, 0.8118, 0.5722], ["O", "2i", 0.2779, 0.0107, 0.249], ["O", "2i", 0.3684, 0.1752, 0.9583], ["O", "2i", 0.4494, 0.4313, 0.664]], "relaxed_in": "r²SCAN", "starting_structure": "a calculated one from the Open Quantum Materials Database"}, "values": {"host_band_gap_eV": 5.06, "stable_charges": [2, 1, 0], "further_charges_may_be_stable": true, "transition_levels": [{"charges": "+2/+1", "above_valence_band_eV": 3.82, "below_conduction_band_eV": 1.24}, {"charges": "+1/0", "above_valence_band_eV": 4.32, "below_conduction_band_eV": 0.74}]}, "ground_state": {"method": "r²SCAN", "program": "our DFT code", "energy_above_hull_meV_per_atom": 0, "magnetic_order": "none"}, "notes_on_the_results": {"notes": ["VASP then ran HSE06 on three of the defect's structures and on the perfect cell, with the atoms held. Those are the states that were stable in r²SCAN or might become so, and the hybrid hasn't tested any other charge. The valence-band top is the perfect cell's highest level, moved by r²SCAN's step from its k-point to the true top, and the gap of 5.1 eV is HSE06's by our DFT code. These values leave out spin–orbit coupling, which narrows the ground state's gap by 0.07 eV.", "As the Fermi level rises through the gap, the defect's charge goes from +2 to +1, then 0. (+2/+1) lies 3.82 eV above the valence-band top and 1.24 eV below the conduction-band bottom. (+1/0) lies 4.32 eV above the valence-band top and 0.74 eV below the conduction-band bottom. No negative state was found to be stable in the gap.", "Counting from the valence-band top, the study from r²SCAN's energies, in the same gap, has (+2/+1) at 3.77 eV; (+1/0) at 4.31 eV.", "At a charge of +2, its nearest W (at first 1.90 Å away) moves about 0.3 Å outwards, and its 5 nearest Li (at first 2.04 to 2.11 Å away) move about 0.25 Å outwards. At a charge of +1, with one unpaired electron and 67% of the atoms' spin on one W, its nearest W (at first 1.90 Å away) moves about 0.2 Å outwards, and its 5 nearest Li (at first 2.04 to 2.11 Å away) move about 0.2 Å outwards. At a charge of 0, its nearest W (at first 1.90 Å away) moves about 0.15 Å outwards, and its 5 nearest Li (at first 2.04 to 2.11 Å away) move about 0.15 Å outwards.", "No run was made at a negative charge, since the search stops where PBEsol shows no level of the defect's own for more electrons, so such a state isn't ruled out.", "The remaining notes are on the crystal's structure and ground state.", "Learned potentials relaxed some other structures of this formula and put them higher, and DFT didn't calculate them, so one may still be lower."]}, "run_times": {"this_property": ["Our DFT code, r²SCAN single point (20 atoms, 72 k-points): 14 s on 4 vCPUs (AMD EPYC).", "Our DFT code, HSE06 single point with band energies (20 atoms, 40 k-points, bands at 7 k-points): 95 s on 16 vCPUs (AMD EPYC).", "Our DFT code, r²SCAN single point with band energies (20 atoms, 120 k-points, bands at 4 k-points): 5 s on 16 vCPUs (AMD EPYC).", "Our DFT code, r²SCAN DFPT Γ-point phonons, permittivity and Born charges with their ground state (20 atoms, 72 k-points, further k-points of its own for the field's response): 46 s on 16 vCPUs (AMD EPYC).", "pydefect, finite-size charge corrections, 10 runs: 2 to 3 s each on 4 vCPUs (AMD EPYC), summing to 22 s.", "Its runs, timed or not, include those on the perfect crystal, and the semilocal search for the defect's structures."]}}